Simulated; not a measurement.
{"formula": "Na2Cd(SO4)2·4H2O", "space_group": "P2_1/c", "property": "elastic stiffness", "method": {"name": "r²SCAN, from the stresses under strains of about 1% with the atoms relaxed, at 0 K", "program": "dft", "known_error": "In our tests of r²SCAN on semiconductors and insulators without moments, the bulk modulus was typically 6% from the measured one (167 crystals), and the shear modulus 4%, mostly too high (57)."}, "notes": ["The constants are the independent ones, in Voigt's notation, with x along a and y in the plane of a and b.", "The first three moduli are a polycrystal's, as Hill's means of Reuss's and Voigt's bounds, and they give the sound speeds and the Debye temperature. The hydrostatic bulk modulus is a single crystal's, in the limit of zero pressure. The minimum conductivity is Cahill's estimate of what vibrations alone would carry in the same solid fully disordered, at high temperature, and isn't the crystal's.", "An elastically stable crystal can still have unstable vibrations.", "The remaining notes are on the crystal's structure and ground state.", "The gap in r²SCAN is typically 20 to 30% too narrow, by our tests."], "values": {"bulk_modulus_GPa": 35.6, "shear_modulus_GPa": 18.3, "young_modulus_GPa": 46.8, "poisson_ratio": 0.28, "elastically_stable": true, "elastic_constants_GPa": {"C11": 55.9, "C12": 27.1, "C13": 26.0, "C22": 51.3, "C23": 20.4, "C33": 69.7, "C44": 17.3, "C55": 18.2, "C66": 23.3, "C15": 1.6, "C25": 3.4, "C35": 2.7, "C46": -0.6}, "density_g_per_cm3": 2.72, "hydrostatic_bulk_modulus_GPa": 35.1, "bulk_modulus_bounds_GPa": [35.1, 36.0], "shear_modulus_bounds_GPa": [17.8, 18.7], "universal_anisotropy_index": 0.25, "bulk_over_shear_modulus": 1.95, "young_moduli_along_x_y_z_GPa": [37.8, 36.8, 55.9], "linear_compressibilities_along_x_y_z_per_TPa": [8.48, 12.2, 7.78], "longitudinal_sound_speed_km_per_s": 4.7, "transverse_sound_speed_km_per_s": 2.59, "mean_sound_speed_km_per_s": 2.89, "debye_temperature_K": 395, "minimum_lattice_thermal_conductivity_W_per_m_K": 1.2}, "structure": {"cell": {"a": 5.519, "b": 8.395, "c": 11.275, "beta": 98.44}, "sites": [["Na", "4e", 0.1207, 0.0754, 0.3667], ["Cd", "2a", 0, 0, 0], ["H", "4e", 0.22, 0.6488, 0.332], ["H", "4e", 0.2412, 0.0367, 0.806], ["H", "4e", 0.2515, 0.7133, 0.0148], ["H", "4e", 0.3421, 0.7105, 0.6381], ["S", "4e", 0.3834, 0.2091, 0.6374], ["O", "4e", 0.127, 0.549, 0.3204], ["O", "4e", 0.193, 0.7301, 0.5811], ["O", "4e", 0.2109, 0.092, 0.5766], ["O", "4e", 0.3442, 0.1319, 0.0808], ["O", "4e", 0.3558, 0.2193, 0.7672], ["O", "4e", 0.3578, 0.6623, 0.8699]], "relaxed_in": "r²SCAN", "starting_structure": "a measured one from the Crystallography Open Database"}, "ground_state": {"method": "r²SCAN", "program": "dft", "energy_above_hull_meV_per_atom": 1, "magnetic_order": "none"}, "run_times": {"this_property": ["r²SCAN relaxation in a fixed cell for the elastic constants, 9 runs (50 atoms, 40 k-points): from 17 s (3 steps) to 83 s (7 steps) on 16 vCPUs, summing to 6.3 min."]}}